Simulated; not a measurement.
{"formula": "Sr3TbRhO6", "space_group": "R-3c", "property": "relaxed structure and formation energy", "method": {"name": "r²SCAN", "program": "our DFT code", "known_error": "On compounds of trivalent lanthanides with 4f in the core in our tests, it missed measured volumes by 1.5% and five formation enthalpies by 0.1 eV per atom on average. Its competing phases and elements may have used any of our builds. Put on one zero, their energies agreed within 0.13 meV per atom in nine of ten, but about one magnetic run in fifty ended in another state."}, "notes": ["A learned potential took the relaxation's first steps, and DFT finished it. No distortion of lower symmetry was looked for, except any that an order of spins or orbitals brings, so the crystal may be unstable against one.", "The hull is built from a list of measured and predicted phases of these elements, in the same method. Most of those were relaxed by a learned potential and then loosely by DFT, which in a few left the potential's cell as it was.", "Our list of phases has no other structure of this formula, so none was compared.", "Tb is calculated as trivalent, with its 4f electrons held in the core, so their moment and levels are left out. Its PAW file is pslibrary's, regenerated with an added f projector that was set by agreement with VASP.", "Holding 4f in the core leaves false steps in formation energy from one lanthanide to the next. In our tests against measurement, and relative to La₂O₃, the sesquioxides in plain r²SCAN are bound too weakly by 0.4 eV for each Pr, 0.25 for Nd and 0.1 for Sm, and too strongly by up to 0.1 for Tb to Er and 0.2 for Tm. Gd's and Lu's, with 4f in the valence, are 0.15 and 0.2 too weak on that scale. The steps are smaller in alloys. The energy above the hull mostly cancels these steps. A frozen 4f shell overstates the lanthanides' contraction. In our r²SCAN tests against measured cells, insulators' volumes were typically 2% too large with Pr or Nd and 1 to 2% too small with Dy to Tm, against 0.5% too large with Y, La or Lu. Tb's filled 4f level can really lie above the anions' bands, and narrow the gap greatly. Tb₂O₃'s measured optical gap is 3.8 eV (quoted by Gillen et al., arXiv:1208.0503), while in our test HSE06 gave 5.1 with Tb's 4f shell frozen.", "The gap in r²SCAN is usually too narrow, unless a real 4f level lies inside it."], "structure": {"cell": {"a": 9.785, "c": 11.35}, "sites": [["Sr", "18e", 0.3695, 0, 0.25], ["Tb", "6a", 0, 0, 0.25], ["Rh", "6b", 0, 0, 0], ["O", "36f", 0.0226, 0.1796, 0.3884]], "relaxed_in": "r²SCAN", "before_relaxation": {"source": "a calculated one from the Materials Project", "space_group": "R-3c", "cell": {"a": 9.796, "c": 11.363}, "sites": [["Sr", "18e", 0.3693, 0, 0.25], ["Tb", "6a", 0, 0, 0.25], ["Rh", "6b", 0, 0, 0], ["O", "36f", 0.0225, 0.1793, 0.3883]]}}, "values": {"formation_energy_eV_per_atom": -2.82, "energy_above_hull_meV_per_atom": 0, "band_gap_eV": 2.58, "gap_is_direct": false, "least_direct_gap_eV": 2.64, "density_g_per_cm3": 6.57, "volume_Å3_per_atom": 14.26, "magnetic_order_without_4f_moments": "none", "dimensions_of_bonding": 3, "is_polar": false, "nearest_neighbours_Å": {"Rh–O": 2.09, "Tb–O": 2.28, "Sr–O": 2.53}, "neighbours": {"Sr": "8 O at 2.53 to 2.73 Å", "Tb": "6 O at 2.28 Å [TbO₆ trigonal prism]", "Rh": "6 O at 2.09 Å [RhO₆ octahedron, angles 87 to 93°]", "O": "1 Rh at 2.09 Å, 1 Tb at 2.28 Å and 4 Sr at 2.53 to 2.73 Å"}, "shortest_distances_of_other_pairs_Å": {"Tb–Rh": 2.84, "Sr–Rh": 3.24, "Sr–Tb": 3.62, "Sr–Sr": 3.63}, "lowest_mixture_of_other_formulas": [{"formula": "Sr4RhO6", "space_group": "R-3c", "share_of_atoms": 0.75, "formation_energy_eV_per_atom": -2.512, "structure_is_from": "the Materials Project"}, {"formula": "Tb2O3", "space_group": "Ia-3", "share_of_atoms": 0.227, "formation_energy_eV_per_atom": -3.871, "structure_is_from": "the Materials Project"}, {"formula": "Rh", "share_of_atoms": 0.023}], "energy_above_that_mixture_meV_per_atom": -56}, "notes_on_the_results": {"notes": ["Through its 8 O, Sr shares faces with 4 Sr and 2 Rh, edges with 4 Sr and 3 Tb, and corners with 4 Sr, 2 Tb and 2 Rh. Through its 6 O, Tb shares faces with 2 Rh, edges with 9 Sr, and corners with 6 Sr. Through its 6 O, Rh shares faces with 6 Sr and 2 Tb, and corners with 6 Sr.", "The formation energy is relative to fcc Sr (ferromagnetic in r²SCAN, unlike the real metal; the moments lower that metal by about 8 meV per Sr atom), hcp Tb (taken without spin, though weak 5d moments would lower that metal by about 20 meV per atom in r²SCAN with 4f frozen), fcc Rh and O₂ molecules.", "The relaxed crystal is itself among the listed phases, one from the Materials Project, and the Materials Project or the COD lists a sample in its space group.", "No moments survive from a start with parallel spins.", "The band gap is indirect, from the zone-boundary point k = (0.5, 0.5, 0) to a point near k = (0.48, 0.05, 0.25). The least direct gap lies at the zone-boundary point k = (0.5, 0.5, 0). Here k is in the reciprocal axes of the conventional cell."]}, "run_times": {"relaxation_and_ground_state": ["The learned potential PET-OMat, first guess at the structure, which DFT may not use (22 atoms): 8 s on 4 vCPUs (Intel Xeon).", "Our DFT code, r²SCAN single point, 2 runs (22 atoms): 16 s (32 k-points, spin-polarised) and 22 s (128 k-points) on 4 vCPUs (AMD EPYC).", "Our DFT code, r²SCAN relaxation (22 atoms, 32 k-points, 5 steps): 23 s on 4 vCPUs (AMD EPYC).", "Our DFT code, r²SCAN single point with band energies, 3 runs (22 atoms, 32 k-points): from 9 s (bands at 37 k-points) to 13 s (bands at 43 k-points) on 16 vCPUs (AMD EPYC), summing to 32 s.", "Together these used 13 vCPU-minutes."]}}